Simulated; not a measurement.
{"formula": "Ge3N4", "space_group": "Fd-3m", "property": "the elastic constants, and the bulk, shear and Young's moduli, in a hybrid", "method": {"name": "small strains in a hybrid, starting from the crystal as relaxed in HSEsol", "program": "dft", "run_in": "HSEsol", "as_run": ["The DFT code strained the relaxed crystal in HSEsol. Its stresses are corrected for a coarse k-mesh by runs of r²SCAN."], "in_general": "The crystal is strained slightly along each independent direction, in the hybrid that relaxed it and its own magnetic order. Each cell's atoms are relaxed on a coarse k-mesh, and r²SCAN's change of stress on a fine one corrects for that, except in a magnetic or correlated insulator, or where a strain nearly closes r²SCAN's gap. The moduli are Hill's means at 0 K. The DFT code relaxes the crystal and each strained cell's atoms, and gives the stresses. Our own scripts combine them and fit the constants."}, "notes": ["The DFT code strained the relaxed crystal in HSEsol. Its stresses are corrected for a coarse k-mesh by runs of r²SCAN."], "structure": {"origin_choice": 2, "cell": {"a": 8.143}, "sites": [["Ge", "8a", 0.125, 0.125, 0.125], ["Ge", "16d", 0.5, 0.5, 0.5], ["N", "32e", 0.258, 0.258, 0.258]], "relaxed_in": "HSEsol", "starting_structure": "a calculated one from the Materials Project"}, "values": {"bulk_modulus_in_GPa": 272, "shear_modulus_in_GPa": 192, "Young's_modulus_in_GPa": 466}, "notes_on_the_results": {"notes": ["Elastic constants in GPa (atoms relaxed under strains of about 1%): C₁₁ = 439, C₁₂ = 188, C₄₄ = 254.", "A polycrystal, by Hill's mean: bulk modulus 272 GPa, shear modulus 192 GPa, Young's modulus 466 GPa, Poisson's ratio 0.21.", "Held at the hybrid's lattice and not its own, and with its atoms relaxed, r²SCAN gives a bulk modulus of 279 GPa and a shear modulus of 191 GPa."]}, "run_times": {"this_calculation": ["r²SCAN relaxation in a fixed cell for the elastic constants, 2 runs (14 atoms, 5×5×5 k-mesh): 8 s (3 steps) and 13 s (4 steps) on 4 vCPUs (AMD EPYC).", "r²SCAN relaxation in a fixed cell for the elastic constants (14 atoms, 5×5×5 k-mesh, 3 steps): 6 s on 16 vCPUs (Intel Xeon).", "HSEsol relaxation in a fixed cell for the elastic constants, 2 runs (14 atoms, 4×4×4 k-mesh, 3 steps): 60 s to 2.3 min each on 16 vCPUs (Intel Xeon).", "r²SCAN single point for the elastic constants, 4 runs (14 atoms): from 7 s (4×4×4 k-mesh) to 9 s (5×5×5 k-mesh) on 4 vCPUs (AMD EPYC), summing to 32 s.", "Together these used 58 vCPU-minutes."]}}